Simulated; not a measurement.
{"material": "amorphous La₂O₃", "defect": "C in place of O", "method": "These results are calculated by density functional theory, in the hybrid HSE06 unless a key names another functional. The film is modelled by 6 periodic cells, with no surface, which were chosen from 9 for a low energy and a wide gap. First the learned potential PET-MAD-S 1.6 quenched them from the melt at about 400 K/ps, with springs to keep hot anions from pairing. r²SCAN then aged each by keeping whichever of over 100 local disturbances lowered it, and r²SCAN+rVV10 relaxed it to zero stress. Plain r²SCAN then relaxed its atoms once more. Each site is a random O atom of a cell. The film only relaxes about the defect, and isn't melted or annealed with it, so an impurity that was there during growth may be bonded otherwise. Our plane-wave PAW DFT code relaxed each charge at fixed volume and spin, first in r²SCAN (500 eV) from distorted starts and from the neighbouring charges' structures, and then in HSE06 (450 eV) from the best of those, at Γ. Spin–orbit coupling and zero-point motion are left out. Charged cells have Kumagai and Oba's correction, and vertical levels that of Gake et al., both in our own code, with the film's dielectric constants from perturbation theory in r²SCAN, at Γ in one to three of its cells.", "known_error": "In our tests, mostly on vacancies, H and main-group guests in oxides and nitrides, a site's thermodynamic level in HSE06 moved by 0.05 eV in VASP at the same structures (root mean square), by 0.2 in a cell four times as large, and by 0.2 with 60% more starts, which moved a mean of six sites by 0.1. Most hardly moved, and a few by 1 eV or more. Those starts moved HSE06's vertical levels by 0.4 eV, and formation energies in both HSE06 and r²SCAN by 0.2, apart from two sites in Si₃N₄. Where we compared them, HSE06's gaps of such cells lay from about 1.5 eV under measured ones (SiO₂ and AlN) to about 1 over (Nb₂O₅), so whether a level near an edge is in a real film's gap isn't settled.", "check_against_measurements": "In HSE06, eleven vertical levels in amorphous oxides were 0.9 eV from measured absorption, photoemission and detrapping energies (root mean square), which misses our bar of 0.6, though an absorption also has the attraction that these leave out. The error in a change was 1.2 eV, against 2.1 for predicting none. HSE06's thermodynamic levels in two silicate glasses failed against redox potentials in melts: under 80% of pairs were in order, and changes were worse than predicting none. A melt compensates each charge and these cells don't, and the errors follow the defect's charge, by about 1 eV for each unit.", "definitions": "A level is the Fermi level at which two relaxed charges are equal in energy, whatever barrier lies between them. A vertical level keeps the atoms of its first charge, and has no attraction between electron and hole. Each method's edges are its own highest filled and lowest empty levels of the same cell with nothing added. They can be tail states, and they and the film's own traps can lie on the miscoordinated atoms that a fast quench leaves. U is the level at which a charge gains an electron less that at which it loses one. It is given only at sites where every carrier is on or beside the defect, so its mean needn't be the difference of the mean levels. A carrier counts as spread if under about half of it lies in a sphere of 15 atoms' volume. So small a cell can't hold a shallow, hydrogen-like state. A state with no unpaired electron is spin-restricted. Each method has its own state of each charge, which is the lowest that it found, except that one with a spread carrier has to be 0.7 eV lower to count, and one with a carrier trapped elsewhere 0.5 eV. Charges that weren't tried can be lower, as the film itself can trap further carriers. A bond is any contact within 0.45 Å of the covalent radii's sum that no third atom bridges at over 80°. Formation energies have the Fermi level at the method's own valence edge, and exchange atoms with graphite and O₂ molecules. They leave out what the glass itself gained, where undoing the defect shows a gain. An atom's spin or share is that in its Voronoi cell.", "charges_tried": ["+2", "+1", "0", "−1", "−2"], "site": "2 of 6", "caution": "Some of these results are doubtful; see the notes after them.", "place_angstrom": [6.63, 6.41, 0.06], "bonds_of_the_O_that_was_there_in_r2scan": "La at 2.37, La at 2.44, La at 2.48, La at 2.59 Å", "the_host_cells_atoms_by_number_of_bonds_in_r2scan": {"La": {"5": 3, "6": 22, "7": 17}, "O": {"3": 2, "4": 45, "5": 16}}, "structure_before_relaxing_made_from_the_r2scan_host": {"lattice_angstrom": [[12.335, 0.01, 0.877], [-0.002, 11.913, -0.196], [0.878, -0.191, 12.396]], "positions_angstrom": {"La1": [11.72, 5.11, 2.46], "La2": [-0.55, 11.29, 6.89], "La3": [0.9, 1.71, 1.1], "La4": [11.91, 8.24, 10.0], "La5": [2.47, 1.95, 6.88], "La6": [9.35, 4.81, 5.57], "La7": [5.28, 7.83, 4.28], "La8": [2.35, 6.82, 10.93], "La9": [1.89, 8.21, 2.51], "La10": [5.73, 7.85, 12.79], "La11": [8.53, 6.84, 8.87], "La12": [2.26, 8.27, 6.53], "La13": [7.99, 1.18, 5.45], "La14": [11.58, 1.24, 11.37], "La15": [8.39, 9.95, 6.96], "La16": [6.01, 4.24, 5.28], "La17": [12.45, 4.73, 8.74], "La18": [10.78, 10.87, 4.15], "La19": [6.68, 4.96, 1.93], "La20": [8.9, 7.6, 3.57], "La21": [12.09, 2.6, 5.4], "La22": [7.6, 1.67, 12.26], "La23": [9.28, 2.29, 2.24], "La24": [8.81, 10.61, 10.52], "La25": [4.78, 1.64, 3.23], "La26": [5.71, 0.94, 9.25], "La27": [4.99, 11.0, 5.89], "La28": [4.18, 5.23, 8.03], "La29": [11.47, 10.15, 0.89], "La30": [1.86, 11.37, 3.78], "La31": [7.36, 10.86, 2.18], "La32": [6.46, 4.61, 10.71], "La33": [4.02, 11.33, 0.02], "La34": [5.31, 8.68, 8.92], "La35": [8.42, 8.11, 0.33], "La36": [2.36, 10.85, 9.66], "La37": [3.16, 4.82, 1.18], "La38": [2.68, 2.66, 10.33], "La39": [10.42, 4.86, 11.69], "La40": [9.26, 2.66, 8.71], "La41": [11.43, 7.8, 6.16], "La42": [2.6, 4.99, 4.57], "O43": [13.7, 0.99, 9.83], "O44": [10.68, 9.62, 11.58], "O45": [9.04, 0.3, 3.48], "O46": [5.75, 0.48, 1.49], "O47": [4.12, 3.51, 6.28], "O48": [9.9, 0.02, 6.37], "O49": [3.83, 12.54, 10.68], "O50": [4.22, 10.81, 8.15], "O51": [10.41, 9.34, 8.23], "O52": [6.82, 8.51, 2.63], "O53": [7.16, 2.91, 3.63], "O54": [9.44, 6.22, 1.58], "O55": [1.07, 9.84, 7.94], "O56": [4.53, 5.93, 11.65], "O57": [6.68, -0.18, 10.95], "O58": [13.6, 3.72, 6.82], "O59": [6.92, 11.98, 7.09], "O60": [12.28, 0.83, 3.84], "O61": [8.77, 4.7, 9.81], "O62": [4.46, 9.42, 14.0], "O63": [2.85, 0.79, 2.04], "O64": [1.49, 7.08, 4.57], "O65": [8.97, 3.46, 13.06], "O66": [13.6, 8.9, 11.7], "O67": [9.36, 6.72, 6.78], "O68": [0.82, 0.82, 5.74], "O69": [2.44, 3.52, 12.39], "O70": [7.61, 9.08, 9.07], "O71": [3.99, 6.8, 2.36], "O72": [4.2, 6.32, 5.82], "O73": [7.81, 3.28, 6.62], "O74": [9.55, 9.46, 2.18], "O75": [2.21, 4.11, 8.59], "O76": [9.97, 7.04, 10.69], "O77": [10.15, 0.45, 9.63], "O78": [0.04, 12.14, -0.8], "O79": [4.74, 3.26, 9.47], "O80": [6.17, 6.3, 8.95], "O81": [8.75, 0.69, 0.34], "O82": [4.5, 4.07, 3.35], "O83": [7.11, 6.02, 4.21], "O84": [11.06, 3.02, 0.91], "O85": [7.36, 2.37, 10.06], "O86": [0.24, 6.95, 7.19], "O87": [5.2, 3.7, 0.49], "O88": [6.73, 9.67, 0.01], "O89": [1.15, 6.62, 0.94], "O90": [3.41, 9.48, 4.81], "O91": [10.41, 3.51, 3.92], "O92": [3.61, 9.33, -1.38], "O93": [6.29, -0.03, 4.3], "O94": [11.18, 3.22, 10.17], "O95": [3.25, 7.37, 8.6], "O96": [12.62, 5.98, 11.01], "O97": [12.51, -1.95, 6.03], "O98": [9.59, 9.13, 5.15], "O99": [1.11, 3.88, 2.87], "O100": [6.24, 9.04, 6.2], "O101": [10.73, 3.74, 7.1], "O102": [12.7, 9.93, 2.89], "O103": [10.87, 6.38, 4.28], "O104": [3.54, 0.73, 5.07], "C105": [6.63, 6.41, 0.06]}}, "gap_in_hse06_ev": 4.82, "gap_in_r2scan_ev": 3.8, "levels": [{"charges": "+2/+1", "above_valence_edge_in_hse06_ev": 2.97, "below_conduction_edge_in_hse06_ev": 1.85, "above_valence_edge_in_r2scan_ev": 2.19}, {"charges": "+1/0", "above_valence_edge_in_hse06_ev": 3.15, "below_conduction_edge_in_hse06_ev": 1.67, "above_valence_edge_in_r2scan_ev": 2.43}, {"charges": "0/−1", "above_valence_edge_in_hse06_ev": 3.51, "below_conduction_edge_in_hse06_ev": 1.31, "above_valence_edge_in_r2scan_ev": 2.49}, {"charges": "−1/−2", "above_valence_edge_in_hse06_ev": 3.43, "below_conduction_edge_in_hse06_ev": 1.4, "above_valence_edge_in_r2scan_ev": 2.81}, {"charges": "0/−2", "above_valence_edge_in_hse06_ev": 3.47, "below_conduction_edge_in_hse06_ev": 1.35, "above_valence_edge_in_r2scan_ev": 2.65}], "vertical_levels": [{"from_charge": "+2", "to_charge": "+1", "above_valence_edge_in_hse06_ev": 3.93, "below_conduction_edge_in_hse06_ev": 0.89}, {"from_charge": "+1", "to_charge": "+2", "above_valence_edge_in_hse06_ev": 1.95, "below_conduction_edge_in_hse06_ev": 2.87}, {"from_charge": "+1", "to_charge": "0", "above_valence_edge_in_hse06_ev": 4.08, "below_conduction_edge_in_hse06_ev": 0.74}, {"from_charge": "0", "to_charge": "+1", "above_valence_edge_in_hse06_ev": 2.18, "below_conduction_edge_in_hse06_ev": 2.64}, {"from_charge": "−1", "to_charge": "0", "above_valence_edge_in_hse06_ev": 2.06, "below_conduction_edge_in_hse06_ev": 2.76}, {"from_charge": "−1", "to_charge": "−2", "above_valence_edge_in_hse06_ev": 4.21, "below_conduction_edge_in_hse06_ev": 0.61}, {"from_charge": "−2", "to_charge": "−1", "above_valence_edge_in_hse06_ev": 2.63, "below_conduction_edge_in_hse06_ev": 2.2}], "u_by_charge_in_hse06_ev": {"+1": 0.18, "0": 0.36, "−1": -0.09}, "gained_by_the_glass_itself_in_r2scan_ev": 2.09, "states_in_hse06": [{"charge": "+2", "unpaired_electrons": 2, "carriers": "on or beside the defect", "lowest_of_the_charges_tried_at_fermi_levels": "below 2.97 eV", "correction_included_in_hse06_ev": 0.2, "bonds_of_the_added_C": "O at 1.31, La at 2.69, La at 2.72 Å", "new_bonds_between_anions": ["O71–C105 at 1.31 Å"], "atoms_with_most_spin": [{"atom": "C105", "spin": 1.27}, {"atom": "O71", "spin": 0.32, "from_the_added_atom_angstrom": 1.3, "bonds": "C at 1.31, La at 2.50, La at 2.62, La at 2.62, La at 2.89 Å"}], "other_minima": [{"uncorrected_energy_over_this_in_hse06_ev": 0.12, "unpaired_electrons": 0}, {"uncorrected_energy_over_this_in_hse06_ev": 0.26, "unpaired_electrons": 2}, {"uncorrected_energy_over_this_in_hse06_ev": 0.41, "unpaired_electrons": 2}, {"uncorrected_energy_over_this_in_hse06_ev": 0.44, "unpaired_electrons": 0}], "unpaired_electrons_tried_in_either_method": [0, 2], "starts": {"HSE06": 5, "r²SCAN": 31}, "largest_force_ev_per_angstrom": 0.015, "relaxed_positions_of_atoms_that_moved_over_0.15_angstrom": {"La1": [12.0, 4.79, 2.31], "La2": [-0.55, 11.31, 7.51], "La3": [1.06, 1.32, 1.12], "La4": [12.26, 8.15, 9.95], "La5": [2.28, 1.82, 7.19], "La6": [9.48, 4.59, 5.26], "La7": [6.3, 7.7, 5.42], "La8": [2.84, 7.65, 11.44], "La9": [0.71, 8.11, 2.37], "La10": [5.1, 8.37, 15.07], "La11": [8.89, 7.07, 8.87], "La12": [2.43, 8.37, 6.16], "La13": [7.97, 1.3, 5.21], "La14": [12.49, 2.34, 11.36], "La15": [8.65, 10.38, 7.15], "La16": [6.02, 4.48, 6.55], "La17": [11.93, 4.85, 8.35], "La18": [10.74, 10.97, 4.26], "La19": [6.77, 4.73, 2.63], "La20": [9.14, 7.94, 2.93], "La21": [12.43, 2.5, 5.36], "La22": [7.06, 1.96, 12.42], "La23": [9.41, 2.13, 1.92], "La24": [8.75, 10.88, 10.85], "La25": [4.58, 1.67, 3.4], "La26": [6.2, 1.31, 9.01], "La27": [4.97, 11.14, 6.18], "La28": [2.94, 5.47, 8.42], "La29": [10.79, 10.55, 0.43], "La30": [1.93, 11.33, 4.05], "La31": [7.11, 11.02, 2.14], "La32": [6.22, 4.87, 10.1], "La33": [3.92, 11.12, 0.08], "La34": [5.55, 8.42, 9.02], "La35": [6.89, 7.95, 0.09], "La36": [2.61, 10.72, 9.37], "La37": [3.11, 4.46, 0.95], "La38": [3.42, 2.32, 10.36], "La39": [9.85, 4.83, 11.79], "La40": [9.4, 2.31, 8.44], "La41": [11.23, 7.81, 6.19], "La42": [2.88, 5.09, 4.54], "O43": [13.32, 0.67, 9.83], "O44": [11.03, 10.23, 10.63], "O45": [9.04, 0.19, 3.34], "O46": [5.5, 0.54, 1.54], "O47": [4.8, 3.64, 8.48], "O48": [9.81, 0.19, 6.27], "O49": [3.06, 12.26, 11.36], "O50": [3.99, 12.51, 8.27], "O51": [10.37, 8.93, 8.03], "O52": [6.72, 8.58, 3.4], "O53": [8.05, 3.12, 3.7], "O54": [8.29, 6.41, 1.36], "O55": [1.07, 9.72, 7.72], "O56": [4.42, 6.46, 10.01], "O57": [6.46, 0.12, 10.91], "O58": [13.88, 3.85, 6.9], "O59": [6.97, 12.18, 7.01], "O60": [12.48, 0.53, 4.0], "O61": [8.04, 6.04, 10.87], "O62": [3.33, 9.1, 13.8], "O63": [2.85, 0.41, 2.32], "O64": [2.31, 7.28, 3.91], "O65": [8.69, 3.37, 13.23], "O66": [13.5, 9.26, 11.79], "O67": [10.14, 5.99, 7.1], "O68": [0.67, 0.65, 6.0], "O69": [2.15, 3.1, 12.2], "O70": [7.7, 8.85, 10.1], "O71": [4.54, 6.1, 2.41], "O72": [4.03, 6.4, 6.32], "O73": [7.94, 3.21, 6.73], "O74": [8.55, 9.45, 0.84], "O75": [1.76, 3.49, 9.06], "O76": [10.78, 6.28, 10.01], "O77": [9.41, 0.08, 9.14], "O78": [-0.99, 12.84, -0.22], "O79": [5.08, 3.29, 11.48], "O80": [6.75, 6.28, 8.07], "O81": [8.15, 0.56, 0.5], "O82": [4.85, 3.85, 4.69], "O83": [7.46, 5.84, 4.82], "O84": [10.67, 3.92, 0.64], "O85": [7.65, 2.91, 9.95], "O86": [0.69, 6.86, 6.86], "O87": [4.99, 3.36, 1.79], "O88": [5.48, 9.61, 0.94], "O89": [1.37, 6.33, 0.87], "O90": [3.79, 9.7, 4.68], "O91": [10.93, 3.33, 3.75], "O92": [3.33, 9.62, -1.75], "O93": [6.15, 0.16, 4.37], "O94": [10.87, 3.28, 10.0], "O95": [3.91, 9.49, 7.7], "O96": [13.96, 6.7, 10.58], "O97": [12.68, -2.38, 5.43], "O98": [9.44, 9.09, 5.19], "O99": [1.65, 3.69, 2.76], "O100": [6.65, 9.26, 6.96], "O101": [10.88, 3.33, 6.86], "O102": [11.06, 9.31, 2.49], "O103": [10.96, 6.5, 3.86], "O104": [3.45, 0.78, 5.41], "C105": [4.95, 6.41, 1.2]}}, {"charge": "+1", "unpaired_electrons": 1, "carriers": "on or beside the defect", "lowest_of_the_charges_tried_at_fermi_levels": "above 2.97 eV and below 3.15 eV", "correction_included_in_hse06_ev": 0.05, "bonds_of_the_added_C": "O at 1.39, La at 2.56, La at 2.56, La at 2.61 Å", "new_bonds_between_anions": ["O71–C105 at 1.39 Å"], "atoms_with_most_spin": [{"atom": "C105", "spin": 0.66}, {"atom": "O71", "spin": 0.14, "from_the_added_atom_angstrom": 1.4, "bonds": "C at 1.39, La at 2.46, La at 2.48, La at 2.67, La at 2.67 Å"}], "other_minima": [{"uncorrected_energy_over_this_in_hse06_ev": 0.13, "unpaired_electrons": 1}, {"uncorrected_energy_over_this_in_hse06_ev": 1.16, "unpaired_electrons": 1, "carriers": "some trapped elsewhere in the film"}], "unpaired_electrons_tried_in_either_method": [1, 3], "starts": {"HSE06": 5, "r²SCAN": 31}, "largest_force_ev_per_angstrom": 0.027, "relaxed_positions_of_atoms_that_moved_over_0.15_angstrom": {"La1": [12.02, 4.78, 2.29], "La2": [-0.58, 11.27, 7.48], "La3": [1.05, 1.34, 1.13], "La4": [12.27, 8.14, 9.97], "La5": [2.25, 1.81, 7.19], "La6": [9.47, 4.58, 5.26], "La7": [6.22, 7.7, 5.31], "La8": [2.86, 7.67, 11.44], "La9": [0.69, 8.12, 2.36], "La10": [5.07, 8.3, 15.0], "La11": [8.91, 7.08, 8.85], "La12": [2.42, 8.38, 6.16], "La13": [7.96, 1.28, 5.25], "La14": [12.47, 2.33, 11.36], "La15": [8.58, 10.31, 7.24], "La16": [6.03, 4.5, 6.58], "La17": [11.93, 4.83, 8.36], "La18": [10.73, 10.97, 4.33], "La19": [6.72, 4.74, 2.65], "La20": [9.17, 7.94, 2.97], "La21": [12.44, 2.52, 5.35], "La22": [7.07, 1.95, 12.44], "La23": [9.39, 2.13, 1.95], "La24": [8.73, 10.84, 10.87], "La25": [4.58, 1.66, 3.42], "La26": [6.18, 1.34, 9.03], "La27": [4.96, 11.14, 6.18], "La28": [2.93, 5.49, 8.42], "La29": [10.76, 10.55, 0.45], "La30": [1.93, 11.32, 4.03], "La31": [7.11, 11.01, 2.15], "La32": [6.21, 4.93, 10.16], "La33": [3.91, 11.13, 0.08], "La34": [5.54, 8.44, 8.93], "La35": [6.84, 7.83, 0.33], "La36": [2.6, 10.74, 9.38], "La37": [3.18, 4.52, 0.97], "La38": [3.4, 2.36, 10.39], "La39": [9.83, 4.81, 11.78], "La40": [9.39, 2.29, 8.45], "La41": [11.27, 7.8, 6.19], "La42": [2.88, 5.11, 4.52], "O43": [13.28, 0.66, 9.82], "O44": [10.99, 10.17, 10.66], "O46": [5.49, 0.53, 1.56], "O47": [4.8, 3.68, 8.52], "O48": [9.78, 0.15, 6.35], "O49": [3.05, 12.29, 11.36], "O50": [3.97, 12.56, 8.3], "O51": [10.45, 8.93, 8.0], "O52": [6.74, 8.56, 3.29], "O53": [8.05, 3.12, 3.73], "O54": [8.31, 6.36, 1.44], "O55": [1.07, 9.72, 7.74], "O56": [4.41, 6.48, 9.98], "O57": [6.45, 0.14, 10.93], "O58": [13.87, 3.84, 6.9], "O59": [6.95, 12.18, 7.06], "O60": [12.47, 0.53, 4.01], "O61": [8.03, 6.17, 10.88], "O62": [3.31, 9.11, 13.76], "O63": [2.84, 0.42, 2.31], "O64": [2.18, 7.28, 3.97], "O65": [8.68, 3.37, 13.24], "O66": [13.5, 9.28, 11.8], "O67": [10.16, 5.99, 7.09], "O68": [0.65, 0.64, 5.99], "O69": [2.12, 3.11, 12.2], "O70": [7.75, 9.1, 9.52], "O71": [4.39, 6.04, 2.52], "O72": [4.04, 6.44, 6.33], "O73": [7.93, 3.21, 6.75], "O74": [8.55, 9.43, 0.88], "O75": [1.74, 3.5, 9.05], "O76": [10.79, 6.25, 10.02], "O77": [9.42, 0.07, 9.2], "O78": [-1.0, 12.85, -0.21], "O79": [5.11, 3.28, 11.48], "O80": [6.76, 6.3, 8.09], "O81": [8.15, 0.55, 0.52], "O82": [4.86, 3.84, 4.73], "O83": [7.45, 5.84, 4.83], "O84": [10.64, 3.93, 0.63], "O85": [7.67, 2.97, 9.97], "O86": [0.72, 6.83, 6.92], "O87": [5.0, 3.32, 1.81], "O88": [5.47, 9.63, 0.9], "O89": [1.35, 6.37, 0.87], "O90": [3.83, 9.66, 4.68], "O91": [10.93, 3.33, 3.74], "O92": [3.35, 9.64, -1.77], "O93": [6.15, 0.16, 4.4], "O94": [10.86, 3.28, 10.0], "O95": [3.88, 9.53, 7.7], "O96": [13.97, 6.7, 10.63], "O97": [12.66, -2.34, 5.45], "O98": [9.45, 9.05, 5.2], "O99": [1.64, 3.71, 2.8], "O100": [6.55, 9.29, 6.79], "O101": [10.87, 3.31, 6.86], "O102": [11.06, 9.34, 2.53], "O103": [10.98, 6.5, 3.86], "O104": [3.42, 0.78, 5.4], "C105": [4.95, 6.41, 1.3]}}, {"charge": "0", "unpaired_electrons": 0, "carriers": "on or beside the defect", "lowest_of_the_charges_tried_at_fermi_levels": "above 3.15 eV and below 3.47 eV", "bonds_of_the_added_C": "O at 1.50, La at 2.41, La at 2.50, La at 2.56, La at 2.62 Å", "new_bonds_between_anions": ["O71–C105 at 1.50 Å"], "other_minima": [{"uncorrected_energy_over_this_in_hse06_ev": 0.23, "unpaired_electrons": 0}, {"uncorrected_energy_over_this_in_hse06_ev": 0.41, "unpaired_electrons": 0}, {"uncorrected_energy_over_this_in_hse06_ev": 0.46, "unpaired_electrons": 0}], "unpaired_electrons_tried_in_either_method": [0, 2], "starts": {"HSE06": 4, "r²SCAN": 40}, "largest_force_ev_per_angstrom": 0.023, "relaxed_positions_of_atoms_that_moved_over_0.15_angstrom": {"La1": [12.06, 4.78, 2.29], "La2": [-0.58, 11.26, 7.49], "La3": [1.07, 1.37, 1.14], "La4": [12.29, 8.14, 9.98], "La5": [2.25, 1.81, 7.2], "La6": [9.46, 4.58, 5.24], "La7": [6.18, 7.71, 5.26], "La8": [2.9, 7.69, 11.46], "La9": [0.67, 8.12, 2.37], "La10": [5.04, 8.21, 14.94], "La11": [8.92, 7.08, 8.86], "La12": [2.42, 8.38, 6.17], "La13": [7.95, 1.29, 5.25], "La14": [12.48, 2.33, 11.37], "La15": [8.57, 10.3, 7.24], "La16": [6.03, 4.51, 6.6], "La17": [11.92, 4.82, 8.36], "La18": [10.74, 10.99, 4.34], "La19": [6.67, 4.81, 2.63], "La20": [9.18, 7.97, 2.94], "La21": [12.44, 2.52, 5.36], "La22": [7.07, 1.96, 12.45], "La23": [9.39, 2.15, 1.96], "La24": [8.73, 10.82, 10.88], "La25": [4.58, 1.66, 3.43], "La26": [6.18, 1.34, 9.04], "La27": [4.96, 11.13, 6.17], "La28": [2.92, 5.5, 8.44], "La29": [10.77, 10.57, 0.45], "La30": [1.94, 11.31, 4.03], "La31": [7.11, 10.99, 2.15], "La32": [6.23, 4.94, 10.17], "La33": [3.92, 11.14, 0.09], "La34": [5.55, 8.44, 8.91], "La35": [6.79, 7.77, 0.36], "La36": [2.6, 10.75, 9.4], "La37": [3.26, 4.61, 0.99], "La38": [3.42, 2.4, 10.41], "La39": [9.85, 4.84, 11.81], "La40": [9.39, 2.28, 8.45], "La41": [11.28, 7.8, 6.19], "La42": [2.89, 5.1, 4.52], "O43": [13.27, 0.66, 9.83], "O44": [10.99, 10.17, 10.66], "O46": [5.51, 0.53, 1.57], "O47": [4.8, 3.69, 8.54], "O48": [9.78, 0.17, 6.37], "O49": [3.06, 12.31, 11.37], "O50": [3.97, 12.57, 8.31], "O51": [10.46, 8.94, 8.0], "O52": [6.79, 8.58, 3.28], "O53": [8.07, 3.11, 3.75], "O54": [8.4, 6.36, 1.43], "O55": [1.08, 9.72, 7.75], "O56": [4.42, 6.49, 9.97], "O57": [6.45, 0.14, 10.94], "O58": [13.86, 3.84, 6.91], "O59": [6.95, 12.17, 7.07], "O60": [12.48, 0.54, 4.01], "O61": [8.06, 6.18, 10.87], "O62": [3.28, 9.11, 13.74], "O63": [2.84, 0.41, 2.32], "O64": [2.11, 7.26, 4.0], "O65": [8.69, 3.38, 13.22], "O66": [13.52, 9.3, 11.81], "O67": [10.16, 5.99, 7.09], "O68": [0.65, 0.64, 6.0], "O69": [2.12, 3.14, 12.21], "O70": [7.76, 9.13, 9.46], "O71": [4.45, 6.0, 2.65], "O72": [4.03, 6.44, 6.34], "O73": [7.93, 3.2, 6.76], "O74": [8.57, 9.45, 0.88], "O75": [1.74, 3.5, 9.06], "O76": [10.81, 6.26, 10.01], "O77": [9.42, 0.06, 9.21], "O78": [-0.98, 12.86, -0.2], "O79": [5.12, 3.32, 11.5], "O80": [6.77, 6.3, 8.12], "O81": [8.17, 0.56, 0.51], "O82": [4.81, 3.75, 4.82], "O83": [7.42, 5.84, 4.86], "O84": [10.66, 3.93, 0.63], "O85": [7.67, 2.96, 9.96], "O86": [0.74, 6.83, 6.97], "O87": [5.0, 3.3, 1.84], "O88": [5.46, 9.64, 0.92], "O89": [1.34, 6.4, 0.89], "O90": [3.85, 9.62, 4.69], "O91": [10.94, 3.35, 3.74], "O92": [3.37, 9.65, -1.78], "O93": [6.15, 0.15, 4.4], "O94": [10.87, 3.27, 10.0], "O95": [3.88, 9.54, 7.7], "O96": [13.97, 6.69, 10.67], "O97": [12.66, -2.32, 5.47], "O99": [1.65, 3.72, 2.8], "O100": [6.55, 9.28, 6.76], "O101": [10.86, 3.31, 6.85], "O102": [11.07, 9.37, 2.52], "O103": [10.99, 6.52, 3.86], "O104": [3.41, 0.75, 5.41], "C105": [5.05, 6.41, 1.34]}}, {"charge": "−1", "unpaired_electrons": 1, "carriers": "on or beside the defect", "correction_included_in_hse06_ev": 0.1, "bonds_of_the_added_C": "La at 2.56, La at 2.57, La at 2.69, La at 2.72, La at 3.13, La at 3.26 Å", "atoms_with_most_spin": [{"atom": "C105", "spin": 0.79}], "other_minima": [{"uncorrected_energy_over_this_in_hse06_ev": 0.05, "unpaired_electrons": 1}, {"uncorrected_energy_over_this_in_hse06_ev": 0.77, "unpaired_electrons": 1, "carriers": "some trapped elsewhere in the film"}, {"uncorrected_energy_over_this_in_hse06_ev": 1.18, "unpaired_electrons": 1, "carriers": "some trapped elsewhere in the film"}], "unpaired_electrons_tried_in_either_method": [1], "starts": {"HSE06": 4, "r²SCAN": 40}, "largest_force_ev_per_angstrom": 0.042, "relaxed_positions_of_atoms_that_moved_over_0.15_angstrom": {"La1": [11.97, 4.91, 1.65], "La2": [-0.59, 10.97, 7.64], "La3": [1.04, 1.4, 1.09], "La4": [12.43, 7.84, 10.19], "La5": [2.1, 1.65, 7.16], "La6": [9.78, 4.77, 4.77], "La7": [6.23, 7.52, 5.22], "La8": [3.15, 7.61, 11.57], "La9": [0.66, 7.94, 2.43], "La10": [5.39, 8.07, 14.76], "La11": [8.97, 7.08, 8.64], "La12": [2.43, 8.25, 6.24], "La13": [7.76, 1.39, 5.15], "La14": [12.51, 2.16, 11.19], "La15": [8.48, 10.3, 7.11], "La16": [6.08, 4.43, 6.79], "La17": [11.92, 4.79, 8.12], "La18": [10.74, 11.06, 4.28], "La19": [6.82, 4.98, 2.49], "La20": [9.11, 7.99, 2.89], "La21": [12.67, 2.5, 5.21], "La22": [7.1, 2.01, 12.48], "La23": [9.45, 2.15, 1.86], "La24": [8.71, 10.87, 10.82], "La25": [4.38, 1.74, 3.39], "La26": [6.47, 1.5, 8.9], "La27": [4.89, 11.09, 6.1], "La28": [2.83, 5.4, 8.58], "La29": [10.85, 10.49, 0.44], "La30": [2.13, 10.92, 3.56], "La31": [7.1, 11.03, 2.12], "La32": [6.14, 5.0, 10.44], "La34": [5.58, 8.41, 8.78], "La35": [7.02, 7.87, 0.0], "La36": [2.65, 10.63, 9.41], "La37": [3.31, 4.56, 1.07], "La38": [3.56, 2.23, 10.36], "La39": [9.64, 4.45, 11.29], "La40": [9.92, 1.95, 7.89], "La41": [11.32, 7.93, 6.09], "La42": [3.06, 5.04, 4.68], "O43": [13.35, 0.4, 9.87], "O44": [11.0, 10.09, 10.65], "O45": [8.99, 0.28, 3.33], "O46": [5.49, 0.57, 1.56], "O47": [5.01, 3.65, 8.69], "O48": [9.55, 0.22, 6.2], "O49": [3.04, 12.24, 11.33], "O50": [4.04, 12.62, 8.25], "O51": [10.45, 8.93, 7.9], "O52": [6.78, 8.72, 3.24], "O53": [8.28, 3.28, 3.75], "O54": [8.31, 6.48, 1.27], "O55": [1.09, 9.44, 7.85], "O56": [4.43, 6.56, 9.8], "O57": [6.51, 0.25, 10.88], "O58": [13.88, 3.76, 6.96], "O59": [6.85, 12.06, 6.96], "O60": [12.59, 0.48, 4.03], "O61": [8.1, 6.19, 10.61], "O62": [3.36, 9.03, 14.0], "O63": [2.86, 0.35, 2.03], "O64": [1.46, 6.95, 4.4], "O65": [8.75, 3.39, 13.24], "O66": [13.63, 9.19, 11.85], "O67": [10.3, 6.04, 6.89], "O68": [-0.06, 1.05, 6.42], "O69": [2.16, 3.18, 12.23], "O70": [7.79, 9.09, 9.44], "O71": [4.83, 6.27, 3.59], "O72": [3.98, 6.33, 6.55], "O73": [7.77, 2.86, 7.1], "O74": [8.64, 9.49, 0.84], "O75": [1.87, 3.24, 9.06], "O76": [10.81, 6.11, 9.83], "O77": [9.39, -0.03, 9.08], "O78": [-0.98, 12.79, -0.26], "O79": [5.09, 3.25, 11.64], "O80": [6.89, 6.48, 7.67], "O81": [8.17, 0.59, 0.45], "O82": [4.85, 3.48, 5.15], "O83": [7.91, 6.18, 4.39], "O84": [10.57, 3.82, 0.22], "O85": [7.79, 3.15, 10.33], "O86": [1.07, 6.6, 7.48], "O87": [5.13, 3.43, 1.97], "O88": [5.62, 9.66, 0.73], "O89": [1.51, 6.31, 1.02], "O90": [3.8, 9.4, 4.59], "O91": [11.37, 3.35, 3.24], "O92": [3.46, 9.61, -1.79], "O93": [6.0, 0.2, 4.34], "O94": [11.0, 3.12, 9.67], "O95": [3.87, 9.53, 7.67], "O96": [13.96, 6.39, 11.18], "O97": [12.64, -2.2, 5.49], "O99": [2.28, 3.35, 3.02], "O100": [6.47, 9.29, 6.63], "O101": [10.89, 3.42, 6.33], "O102": [11.15, 9.37, 2.55], "O103": [10.99, 6.46, 3.49], "O104": [3.03, 0.54, 5.26], "C105": [4.95, 6.43, 0.44]}}, {"charge": "−2", "unpaired_electrons": 0, "lowest_of_the_charges_tried_at_fermi_levels": "above 3.47 eV", "correction_included_in_hse06_ev": 0.3, "bonds_of_the_added_C": "La at 2.53, La at 2.53, La at 2.57, La at 2.69, La at 2.83 Å", "other_minima": [{"uncorrected_energy_over_this_in_hse06_ev": 0.08, "unpaired_electrons": 0}], "unpaired_electrons_tried_in_either_method": [0], "starts": {"HSE06": 3, "r²SCAN": 18}, "largest_force_ev_per_angstrom": 0.018, "relaxed_positions_of_atoms_that_moved_over_0.15_angstrom": {"La1": [11.98, 4.93, 1.6], "La2": [-0.59, 10.98, 7.63], "La3": [1.04, 1.42, 1.09], "La4": [12.42, 7.85, 10.2], "La5": [2.09, 1.66, 7.16], "La6": [9.8, 4.79, 4.72], "La7": [6.33, 7.56, 5.18], "La8": [3.15, 7.64, 11.58], "La9": [0.68, 7.93, 2.43], "La10": [5.42, 7.97, 14.68], "La11": [8.97, 7.09, 8.6], "La12": [2.45, 8.24, 6.25], "La13": [7.75, 1.42, 5.16], "La14": [12.49, 2.18, 11.2], "La15": [8.47, 10.34, 7.11], "La16": [6.01, 4.46, 6.83], "La17": [11.91, 4.81, 8.11], "La18": [10.73, 11.08, 4.27], "La19": [6.79, 5.08, 2.38], "La20": [9.14, 7.99, 2.8], "La21": [12.67, 2.51, 5.21], "La22": [7.09, 2.02, 12.5], "La23": [9.44, 2.17, 1.86], "La24": [8.71, 10.89, 10.84], "La25": [4.36, 1.75, 3.41], "La26": [6.47, 1.54, 8.92], "La27": [4.87, 11.11, 6.12], "La28": [2.81, 5.39, 8.63], "La29": [10.86, 10.51, 0.44], "La30": [2.14, 10.9, 3.56], "La31": [7.09, 11.02, 2.13], "La32": [6.12, 5.03, 10.53], "La34": [5.58, 8.41, 8.77], "La35": [7.03, 7.9, -0.1], "La36": [2.65, 10.64, 9.41], "La37": [3.36, 4.6, 1.11], "La38": [3.54, 2.23, 10.36], "La39": [9.62, 4.48, 11.3], "La40": [9.91, 1.97, 7.89], "La41": [11.3, 7.96, 6.06], "La42": [3.06, 5.03, 4.72], "O43": [13.35, 0.4, 9.87], "O44": [11.0, 10.1, 10.65], "O45": [8.98, 0.3, 3.33], "O46": [5.49, 0.57, 1.58], "O47": [4.97, 3.66, 8.73], "O48": [9.54, 0.24, 6.2], "O49": [3.04, 12.23, 11.34], "O50": [4.01, 12.62, 8.24], "O51": [10.44, 8.95, 7.88], "O52": [6.8, 8.72, 3.18], "O53": [8.3, 3.28, 3.76], "O54": [8.4, 6.5, 1.12], "O55": [1.09, 9.44, 7.85], "O56": [4.42, 6.57, 9.82], "O57": [6.51, 0.26, 10.88], "O58": [13.85, 3.77, 6.96], "O59": [6.84, 12.09, 6.98], "O60": [12.58, 0.48, 4.02], "O61": [8.08, 6.19, 10.53], "O62": [3.39, 9.0, 13.95], "O63": [2.85, 0.35, 2.04], "O64": [1.45, 6.96, 4.41], "O65": [8.74, 3.41, 13.24], "O66": [13.64, 9.21, 11.85], "O67": [10.31, 6.06, 6.86], "O68": [-0.08, 1.06, 6.43], "O69": [2.05, 3.15, 12.14], "O70": [7.78, 9.1, 9.44], "O71": [4.89, 6.3, 3.76], "O72": [3.92, 6.28, 6.64], "O73": [7.73, 2.88, 7.12], "O74": [8.69, 9.55, 0.87], "O75": [1.85, 3.24, 9.05], "O76": [10.8, 6.14, 9.81], "O77": [9.4, -0.02, 9.09], "O78": [-0.98, 12.8, -0.25], "O79": [5.06, 3.23, 11.68], "O80": [6.91, 6.53, 7.54], "O81": [8.17, 0.62, 0.43], "O82": [4.78, 3.44, 5.23], "O83": [8.0, 6.24, 4.26], "O84": [10.54, 3.83, 0.21], "O85": [7.77, 3.15, 10.36], "O86": [1.05, 6.6, 7.52], "O87": [5.15, 3.44, 2.03], "O88": [5.65, 9.68, 0.69], "O89": [1.52, 6.31, 1.02], "O90": [3.76, 9.44, 4.64], "O91": [11.39, 3.37, 3.21], "O92": [3.47, 9.62, -1.8], "O93": [5.99, 0.21, 4.36], "O94": [10.99, 3.15, 9.65], "O95": [3.87, 9.53, 7.69], "O96": [13.93, 6.39, 11.23], "O97": [12.63, -2.18, 5.5], "O99": [2.28, 3.35, 3.07], "O100": [6.46, 9.33, 6.63], "O101": [10.88, 3.43, 6.32], "O102": [11.19, 9.39, 2.54], "O103": [11.03, 6.47, 3.43], "O104": [3.0, 0.54, 5.26], "C105": [5.06, 6.38, 0.55]}}], "notes_on_the_results": {"caution": ["This cell began to crystallise in the search, at one charge or more, by the strength of its Bragg reflections. So its levels and bonds needn't be an amorphous film's, and its searched states are given no formation energy."]}}